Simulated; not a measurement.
{"formula": "CaScO(BO3)", "space_group": "Pnma", "property": "refractive index and optical absorption", "method": {"name": "r²SCAN by independent particles, moved to HSE06's gap, without excitons, local fields, phonons or spin–orbit coupling", "program": "dft", "known_error": "In our tests on 54 crystals with direct gaps over 1.2 eV, it missed the refractive index measured below the gap by 3% on average, while Abbe numbers were about a quarter too high, and absorption near the edge was often only half the measured."}, "notes": ["The onsets share the error of HSE06's gap. In our tests on 19 crystals other than halides to which it gave over 6 eV, HSE06 missed the measured gap, mostly an edge of absorption, by 0.65 eV on average, and was usually too narrow.", "The remaining notes are on the crystal's structure and ground state.", "The gap in r²SCAN is typically 20 to 30% too narrow, by our tests."], "values": {"refractive_index_at_long_wavelengths": 1.78, "electronic_permittivity": 3.17, "refractive_index_at_589_nm": 1.8, "refractive_index_at_589_nm_by_polarisation": {"along a": 1.81, "along b": 1.79, "along c": 1.8}, "birefringence_at_long_wavelengths": 0.017, "birefringence_at_589_nm": 0.016, "abbe_number": 52, "onset_of_direct_absorption_at_1_per_μm_eV": 6.39, "onset_above_band_gap_eV": 0.2, "onset_of_direct_absorption_at_10_per_μm_eV": 6.73, "direct_absorption_at_589_nm_per_μm": 0, "efficiency_of_an_ideal_solar_cell_0.5_μm_thick_by_direct_absorption_percent": 0.0}, "structure": {"cell": {"a": 10.272, "b": 3.349, "c": 9.387}, "sites": [["Ca", "4c", 0.089, 0.25, 0.1563], ["Sc", "4c", 0.1085, 0.25, 0.5733], ["B", "4c", 0.1966, 0.25, 0.8649], ["O", "4c", 0.0028, 0.25, 0.3839], ["O", "4c", 0.0635, 0.25, 0.8752], ["O", "4c", 0.2576, 0.25, 0.7339], ["O", "4c", 0.2682, 0.25, 0.9897]], "relaxed_in": "r²SCAN", "starting_structure": "a measured one from the Crystallography Open Database"}, "ground_state": {"method": "r²SCAN", "program": "dft", "energy_above_hull_meV_per_atom": 0, "magnetic_order": "none"}, "notes_on_the_results": {"notes": ["Every transition is moved up by 1.36 eV, which makes the least direct gap 6.19 eV, as in HSE06. That is also its band gap.", "The transition across r²SCAN's least direct gap, at Γ, is forbidden or nearly so: its Kane energy 2|p|²/m is under 0.01 eV. The first transition at that point whose mean Kane energy is 1 eV or more lies 0.98 eV higher.", "Some polarisation reaches 1 per μm at 6.35 eV, and at 6.66 eV all of them do, a spread of 0.31 eV. By axis, it is first reached at 6.42 eV along a, 6.66 eV along b and 6.35 eV along c.", "Up to 13 eV, the mean ε₂, smoothed, has peaks of 5.9 at 9.8 eV and 4.1 at 11.4 eV."]}, "run_times": {"this_property": ["HSE06 single point (28 atoms, 24 k-points): 89 s on 16 vCPUs (AMD EPYC).", "r²SCAN single point with independent-particle optics, 2 runs (28 atoms, 48 k-points): 50 s (1 k-point for the optics, 89 empty bands) and 17 min (115 empty bands) on 4 vCPUs (AMD EPYC).", "Together these used 97 vCPU-minutes."]}}